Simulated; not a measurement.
{"material": "amorphous SiO₂/largely crystalline HfO₂ with an oxide layer of 50% Ra and 50% Zr", "family": "dipole layers between amorphous silica and largely crystalline hafnia", "design": {"dopant": "Zr", "codopant": "Ra", "share": 50}, "added_cations_1e14_per_cm2": {"Ra": 3.63, "Zr": 3.63}, "method": "Learned potentials made this structure. NEP89 quenched the two films, and PET-MAD relaxed them, and then, with every mass set to 25 u, melted the middle of the stack at 5000 K, held it at 3200 K for 4.5 ps, cooled it to 1400 K in 9 ps and then to 100 K, and relaxed it. r²SCAN at 500 eV (PAW, Γ point, dipole correction) then relaxed it for up to 12 steps, towards 0.12 eV/Å. Atoms tagged 0 stayed where the potentials put them, and those tagged 2 moved as one body. The undoped stacks' and crystalline oxides' values were calculated beforehand in the DFT code, with the same PAW files. A threshold shift is the vacuum step of a blank, which is the same stack with a layer of HfO₂, less this stack's.", "check_against_measurements": "This method missed its check: for six elements, differences between mean shifts were 0.32 V off, where 0.25 was allowed and predicting no change gives 0.44. That supports a large change's direction, and not its size. The other quantities are unchecked. No measured shift was compared for Ra. No measured shift was compared for Zr.", "limits": "There is no silicon channel, gate metal or fixed charge, and the layer was put at the interface by hand. The potentials have no explicit long-range electrostatics. PET-MAD's energies favour large dipoles more than r²SCAN's do, so it probably exaggerates differences between layers. The slab's free faces can set its gap. The melt's height is fixed by an assumed volume for each oxide, which the added thickness mostly repeats.", "note": "This is one small glass. Its step scatters from glass to glass by 0.6 to 1.2 V, depending on the layer, so only the mean of many is a prediction. A state's shares are as the DFT code divides it among the atoms, and another division would give other shares.", "zero_of_the_shifts": "The blank only adds HfO₂ to HfO₂, which should shift nothing, yet its vacuum step lies 0.26 ± 0.05 V from that of the stack with no layer, for an unknown cause. So the zero of these shifts is unsure by about that much, and those from the blank were mostly more negative than the measured ones.", "threshold_shift_of_all_cells_V": {"mean": -0.737, "standard_error": 0.071, "cells": 128, "mean_from_the_stack_with_no_layer": -0.472}, "r2SCAN": {"vacuum_step_hafnia_less_silica_eV": -0.735, "slab_gap_eV": 2.969, "highest_filled_state_shares": {"O": 0.94, "Si": 0.06, "Hf": 0.0, "Ra": 0.0, "Zr": 0.0}, "lowest_empty_state_shares": {"O": 0.56, "Si": 0.01, "Hf": 0.09, "Ra": 0.25, "Zr": 0.09}, "threshold_shift_V": -0.884, "largest_force_left_eV_per_angstrom": 0.109, "dopants": {"Ra": {"effective_coordination_number": 6.07, "oxygen_bond_angstrom": 2.8, "share_of_its_oxygens_on_Si": 0.56, "share_of_its_oxygens_on_Hf": 0.28}, "Zr": {"effective_coordination_number": 4.87, "oxygen_bond_angstrom": 2.054, "share_of_its_oxygens_on_Si": 0.24, "share_of_its_oxygens_on_Hf": 0.53}}, "Si_O_Si_bridges": 45, "oxygens_on_one_Si": 6, "O_O_bonds": 0}, "structure_from_the_learned_potentials": {"cell_angstrom": [10.5, 10.5, 30.0], "elements": "O O O O O O Si Si O Si Si O Si Si O O O Si O O O O O Si O Si O O O O O O Si O O Si Si Si O Si O O O O Si O O O Si O O Si Si Si O Si O O O Si O Si O O O Si O O O Si O O O Hf O Hf O O Hf O O O O O Hf Hf O O O O O O Hf O Hf O O O O Hf O O O O O O Hf Hf Hf Hf O O Hf O O O Hf Hf O O O Hf O O O Hf Hf Hf O Hf O O O Hf Hf O O Hf O O O O O Hf Ra O O O O Ra Zr O O O Zr O Ra O Zr Ra O Zr O O", "tags": "01001011010111000000111110000110010111011001010100001110001000111111111121122112221212221211211211112221111212112222212221212222212112111211211111111111111111111111", "positions_angstrom": [[6.141, 8.973, 7.602], [10.359, 3.411, 12.149], [9.391, 1.949, 9.362], [10.166, 5.298, 6.556], [0.742, 7.568, 10.101], [6.963, 2.756, 8.715], [8.338, 3.18, 9.45], [0.271, 9.568, 15.032], [1.742, 6.793, 5.784], [4.276, 8.876, 10.866], [8.683, 5.002, 7.162], [8.755, 0.278, 11.474], [8.773, 3.328, 12.409], [1.588, 9.455, 12.477], [5.403, 3.307, 6.757], [3.148, 7.397, 7.961], [1.824, 9.548, 8.285], [3.17, 6.574, 6.556], [3.683, 3.306, 8.735], [4.172, 9.455, 9.352], [5.268, 9.78, 11.782], [8.666, 2.056, 13.423], [9.111, 6.625, 11.609], [3.458, 3.605, 10.27], [4.912, 7.404, 10.581], [0.199, 6.823, 6.307], [8.494, 9.266, 6.878], [4.538, 7.1, 5.828], [6.724, 8.22, 5.307], [4.15, 2.536, 11.271], [4.637, 3.628, 13.924], [7.877, 6.436, 6.941], [0.592, 8.653, 8.872], [1.849, 3.693, 10.389], [10.077, 9.801, 9.356], [9.038, 0.398, 9.863], [0.194, 7.008, 11.525], [5.345, 10.411, 13.279], [7.638, 0.006, 9.116], [7.724, 6.086, 12.344], [4.938, 9.397, 14.475], [3.407, 5.007, 6.808], [8.854, 4.558, 8.736], [2.339, 3.403, 12.909], [5.357, 8.448, 6.245], [8.262, 4.678, 13.131], [4.016, 9.436, 6.587], [2.369, 2.245, 15.699], [8.147, 7.855, 6.096], [7.968, 3.675, 6.477], [6.979, 1.038, 6.769], [7.304, 10.127, 7.59], [3.863, 2.671, 12.857], [5.334, 5.888, 10.22], [6.932, 0.26, 13.475], [4.506, 4.257, 7.724], [0.11, 7.644, 7.708], [5.345, 5.358, 8.637], [7.03, 6.908, 13.506], [3.329, 9.028, 8.036], [9.567, 7.525, 5.328], [6.842, 2.643, 7.105], [7.976, 3.253, 11.026], [0.235, 0.176, 16.239], [2.988, 8.668, 11.877], [8.499, 0.44, 13.054], [4.093, 5.008, 10.826], [9.403, 10.063, 14.109], [6.704, 5.683, 11.08], [1.274, 4.065, 11.827], [0.523, 8.168, 12.575], [4.287, 1.187, 13.423], [10.355, 3.668, 24.691], [3.3, 9.516, 19.335], [6.846, 7.854, 20.681], [10.353, 10.359, 23.166], [5.104, 9.24, 22.878], [6.947, 5.394, 21.101], [5.007, 6.862, 20.557], [5.103, 6.518, 22.679], [5.104, 3.989, 22.869], [6.852, 3.669, 24.688], [10.306, 2.704, 20.513], [8.603, 9.244, 22.873], [5.126, 1.566, 20.568], [6.854, 5.107, 23.159], [10.356, 6.475, 24.631], [10.351, 1.225, 24.643], [6.881, 2.67, 20.968], [1.603, 9.239, 22.874], [10.441, 5.389, 20.614], [2.314, 5.886, 18.698], [1.603, 7.766, 24.263], [3.303, 0.204, 20.964], [3.55, 4.207, 19.112], [8.604, 3.994, 22.877], [8.606, 0.182, 19.024], [8.673, 8.169, 18.926], [8.365, 5.428, 18.914], [6.789, 9.357, 19.319], [5.111, 1.268, 22.682], [8.604, 6.521, 22.676], [3.351, 8.915, 24.693], [6.882, 0.116, 20.997], [4.957, 8.296, 19.003], [1.305, 0.402, 19.147], [6.818, 4.144, 19.545], [1.604, 2.52, 24.268], [8.636, 6.724, 20.505], [5.103, 7.768, 24.266], [0.044, 5.542, 17.34], [5.269, 5.497, 19.114], [10.356, 5.105, 23.16], [3.354, 6.472, 24.635], [1.608, 6.516, 22.677], [10.352, 8.916, 24.69], [3.354, 10.353, 23.165], [10.275, 9.388, 19.51], [6.853, 6.475, 24.634], [6.854, 8.917, 24.692], [8.605, 1.273, 22.682], [1.595, 1.775, 20.629], [1.606, 3.986, 22.873], [6.668, 9.279, 17.154], [3.355, 3.666, 24.69], [3.355, 5.105, 23.16], [8.603, 7.771, 24.261], [5.105, 2.521, 24.264], [3.356, 1.224, 24.634], [8.586, 1.556, 20.576], [1.6, 1.266, 22.685], [5.267, 2.93, 19.022], [10.366, 7.912, 20.849], [6.854, 10.359, 23.167], [10.132, 4.1, 18.767], [10.244, 0.152, 21.087], [3.336, 5.403, 20.977], [8.604, 2.521, 24.268], [5.172, 0.209, 19.075], [8.347, 2.915, 18.868], [6.858, 1.226, 24.642], [1.479, 8.342, 18.845], [3.387, 2.733, 20.69], [1.643, 6.744, 20.475], [4.158, 6.708, 13.959], [1.088, 5.675, 11.998], [1.749, 3.06, 18.794], [10.32, 2.708, 17.179], [3.494, 8.033, 16.527], [8.158, 7.111, 16.39], [1.768, 6.964, 16.951], [1.648, 9.644, 14.158], [0.107, 8.136, 15.81], [1.238, 0.239, 11.701], [4.754, 9.69, 16.517], [2.166, 5.892, 15.397], [8.054, 1.225, 16.632], [5.395, 1.199, 16.164], [1.457, 1.419, 17.29], [0.491, 4.136, 15.084], [3.131, 0.05, 17.455], [4.262, 2.764, 15.776], [3.241, 7.982, 20.78], [3.981, 4.111, 17.087]]}, "structure_after_r2SCAN": {"cell_angstrom": [10.5, 10.5, 30.0], "elements": "O O O O O O Si Si O Si Si O Si Si O O O Si O O O O O Si O Si O O O O O O Si O O Si Si Si O Si O O O O Si O O O Si O O Si Si Si O Si O O O Si O Si O O O Si O O O Si O O O Hf O Hf O O Hf O O O O O Hf Hf O O O O O O Hf O Hf O O O O Hf O O O O O O Hf Hf Hf Hf O O Hf O O O Hf Hf O O O Hf O O O Hf Hf Hf O Hf O O O Hf Hf O O Hf O O O O O Hf Ra O O O O Ra Zr O O O Zr O Ra O Zr Ra O Zr O O", "tags": "01001011010111000000111110000110010111011001010100001110001000111111111121122112221212221211211211112221111212112222212221212222212112111211211111111111111111111111", "positions_angstrom": [[6.141, 8.973, 7.602], [10.284, 3.494, 11.944], [9.391, 1.949, 9.362], [10.166, 5.298, 6.556], [0.779, 7.577, 10.09], [6.963, 2.756, 8.715], [8.333, 3.176, 9.445], [0.21, 9.858, 14.939], [1.742, 6.793, 5.784], [4.272, 8.917, 10.874], [8.683, 5.002, 7.162], [8.718, 0.321, 11.452], [8.732, 3.417, 12.334], [1.55, 9.594, 12.377], [5.403, 3.307, 6.757], [3.148, 7.397, 7.961], [1.824, 9.548, 8.285], [3.17, 6.574, 6.556], [3.683, 3.306, 8.735], [4.172, 9.455, 9.352], [5.288, 9.83, 11.742], [8.67, 2.171, 13.375], [9.116, 6.73, 11.578], [3.424, 3.66, 10.249], [4.869, 7.419, 10.625], [0.199, 6.823, 6.307], [8.494, 9.266, 6.878], [4.538, 7.1, 5.828], [6.724, 8.22, 5.307], [4.043, 2.542, 11.224], [4.54, 3.714, 13.8], [7.877, 6.436, 6.941], [0.592, 8.653, 8.872], [1.821, 3.865, 10.296], [10.077, 9.801, 9.356], [9.045, 0.404, 9.86], [0.204, 7.085, 11.526], [5.3, 10.515, 13.221], [7.638, 0.006, 9.116], [7.725, 6.186, 12.291], [4.957, 9.506, 14.422], [3.407, 5.007, 6.808], [8.854, 4.558, 8.736], [2.221, 3.411, 12.824], [5.357, 8.448, 6.245], [8.252, 4.769, 13.066], [4.016, 9.436, 6.587], [2.274, 2.594, 15.573], [8.147, 7.855, 6.096], [7.968, 3.675, 6.477], [6.979, 1.038, 6.769], [7.304, 10.127, 7.59], [3.746, 2.698, 12.805], [5.332, 5.921, 10.216], [6.859, 0.467, 13.403], [4.506, 4.257, 7.724], [0.11, 7.644, 7.708], [5.345, 5.358, 8.637], [7.048, 7.021, 13.444], [3.329, 9.028, 8.036], [9.567, 7.525, 5.328], [6.842, 2.643, 7.105], [7.885, 3.265, 10.994], [0.123, 0.487, 16.111], [2.979, 8.782, 11.882], [8.426, 0.567, 13.006], [4.116, 5.025, 10.826], [9.298, 10.183, 14.06], [6.736, 5.758, 11.018], [1.222, 4.139, 11.744], [0.528, 8.274, 12.544], [4.173, 1.216, 13.339], [10.253, 4.134, 24.475], [3.17, 9.928, 19.158], [6.739, 8.283, 20.457], [10.252, 10.825, 22.95], [5.002, 9.706, 22.662], [6.851, 5.834, 20.887], [4.903, 7.302, 20.337], [5.001, 6.984, 22.463], [5.002, 4.455, 22.653], [6.75, 4.135, 24.472], [10.21, 3.13, 20.281], [8.502, 9.71, 22.657], [5.03, 1.981, 20.351], [6.752, 5.573, 22.943], [10.254, 6.941, 24.415], [10.25, 1.691, 24.426], [6.775, 3.107, 20.771], [1.501, 9.705, 22.658], [10.329, 5.825, 20.416], [2.179, 6.25, 18.52], [1.501, 8.232, 24.046], [3.206, 0.654, 20.767], [3.446, 4.625, 18.918], [8.503, 4.46, 22.661], [8.514, 0.578, 18.828], [8.607, 8.557, 18.75], [8.256, 5.827, 18.696], [6.718, 9.776, 19.103], [5.009, 1.734, 22.466], [8.502, 6.987, 22.46], [3.249, 9.381, 24.477], [6.786, 0.564, 20.784], [4.832, 8.716, 18.775], [1.233, 0.786, 18.984], [6.708, 4.554, 19.349], [1.502, 2.986, 24.051], [8.542, 7.134, 20.285], [5.001, 8.234, 24.049], [-0.07, 5.876, 17.113], [5.153, 5.907, 18.933], [10.254, 5.571, 22.943], [3.252, 6.938, 24.419], [1.506, 6.982, 22.461], [10.25, 9.382, 24.474], [3.252, 10.819, 22.948], [10.18, 9.788, 19.335], [6.751, 6.941, 24.418], [6.752, 9.383, 24.475], [8.503, 1.74, 22.466], [1.514, 2.213, 20.419], [1.504, 4.453, 22.657], [6.639, 9.638, 17.004], [3.253, 4.132, 24.474], [3.253, 5.571, 22.944], [8.501, 8.237, 24.045], [5.003, 2.987, 24.048], [3.254, 1.69, 24.418], [8.484, 1.98, 20.344], [1.498, 1.733, 22.468], [5.161, 3.327, 18.808], [10.266, 8.347, 20.694], [6.752, 10.825, 22.95], [10.012, 4.472, 18.53], [10.139, 0.598, 20.88], [3.236, 5.845, 20.776], [8.502, 2.987, 24.052], [5.064, 0.602, 18.88], [8.216, 3.312, 18.651], [6.756, 1.692, 24.426], [1.368, 8.725, 18.678], [3.303, 3.178, 20.509], [1.532, 7.168, 20.269], [4.17, 6.899, 13.903], [1.048, 5.738, 12.024], [1.688, 3.424, 18.584], [10.214, 3.058, 17.004], [3.427, 8.322, 16.385], [8.173, 7.445, 16.257], [1.693, 7.293, 16.733], [1.539, 9.98, 14.012], [0.115, 8.442, 15.72], [1.2, 0.275, 11.449], [4.695, 9.964, 16.434], [2.068, 6.214, 15.206], [7.969, 1.576, 16.389], [5.296, 1.461, 16.009], [1.337, 1.77, 17.122], [0.352, 4.472, 14.88], [3.016, 0.388, 17.258], [4.171, 3.051, 15.719], [3.138, 8.414, 20.591], [3.954, 4.545, 16.893]]}, "run_times": ["melt and quench of 2 cells with the learned potential PET-MAD, 64 runs (164 atoms): 1,951 to 5,797 s each on 4 vCPUs (AMD EPYC, Intel Xeon).", "r²SCAN relaxation, 128 runs (164 atoms): 260 to 1,866 s each on 16 vCPUs (AMD EPYC, Intel Xeon).", "HSE06 single point, 4 runs (164 atoms): 632 to 1,075 s each on 16 vCPUs (AMD EPYC, Intel Xeon)."]}